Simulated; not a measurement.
{"formula": "Ni5Ir4Si4", "space_group": "I4/m", "property": "optical response and colour of a metal", "method": {"name": "r²SCAN", "program": "dft", "known_error": "In our tests on 21 metals, its reflectance near 633 nm missed the measured one by 4 percentage points in the median, but by 19 to 28 in copper, TiN and AuAl₂, and in an earlier test by 38 in VN."}, "notes": ["The spectrum is that of independent particles, without local fields or spin–orbit coupling. The free electrons' damping isn't calculated, but taken as 0.1 eV. The transitions between bands are smeared by 0.1 eV, and their lifetimes, which would smooth peaks and dips, are left out.", "A reflectance is a flat surface's at normal incidence, and the colour is that of its mirror reflection in daylight. They and ε are means over polarisations. The film is free-standing and has that mean ε, and the sunlight is AM1.5G. The sphere is far smaller than the wavelength, and a value for a range is a mean over photon energy.", "The lowest plasmon is taken as the first energy at which ε₁ rises through zero with an ε₂ under 2, or under 5 if that zero is sharp. The strongest peak of energy loss can lie far higher. Over 8 eV ε₁ often grazes zero, so the plasmon can be many eV wide, and another zero could have counted. Its energy hasn't been tested against measurement."], "structure": {"cell": {"a": 8.965, "c": 3.87}, "sites": [["Ni", "2a", 0, 0, 0], ["Ni", "8h", 0.327, 0.4114, 0], ["Ir", "8h", 0.113, 0.6225, 0], ["Si", "8h", 0.1225, 0.2298, 0]], "relaxed_in": "r²SCAN", "starting_structure": "a calculated one from the Alexandria database"}, "values": {"unscreened_plasma_energy_of_free_electrons_eV": 3.76, "least_unscreened_plasma_energy_over_polarisations_eV": 3.68, "polarisation_of_plasmon_and_onset": "none, as they are those of the mean ε", "lowest_plasmon_eV": 23.3, "interband_onset_eV": null, "reflectance_percent": {"450 nm": 51, "550 nm": 55, "633 nm": 59, "650 nm": 59}, "permittivity_at_633_nm": {"ε1": -4.1, "ε2": 22}, "interband_ε2": {"0.5 eV": 68, "0.75 eV": 50, "1 eV": 38, "1.25 eV": 33, "1.5 eV": 31, "2 eV": 21, "3 eV": 13, "5 eV": 8.3}, "plasmonic_quality_−ε1/ε2_at_633_nm": 0.18, "colour_CIELAB": {"L*": 79, "a*": 2, "b*": 4, "C*": 4}, "sunlight_absorbed_by_an_opaque_piece_percent": 40, "daylight_through_a_10_nm_film_percent": 24, "width_of_hyperbolic_range_eV": 0.0, "absorption_of_a_small_sphere_in_water_um2_per_um3": {"400 to 700 nm": 16, "700 to 1350 nm": 4.5}, "mean_interband_ε2_from_800_to_2500_nm": 42}, "ground_state": {"method": "r²SCAN", "program": "dft", "energy_above_hull_meV_per_atom": 95, "magnetic_order": "none"}, "notes_on_the_results": {"notes": ["The free electrons' plasma energy is 3.76 eV (3.8 across c and 3.7 along c). The mean ε₁ first rises through zero at 3.55 eV, but with an ε₂ of 9.5 that is too damped to count as a plasmon. The lowest zero that is sharp, or has little loss, is the plasmon at 23.30 eV.", "The mean ε₂ of the transitions between bands is already over 1 at 0.3 eV, the lowest energy that is looked at, so no onset is given. A clear window, in which it stays under 1 just above the plasmon, is looked for only where the plasmon lies under 5 eV.", "At 633 nm, depending on the polarisation, it reflects 58% across c and 62% along c, a contrast of 4 points.", "The absorption of a small sphere of it in water has no strong, clear peak between 0.5 and 5 eV, but rises to 43 μm² per μm³ by 5 eV. The sphere's plasmon needs ε₁ near −3.5 and a small ε₂.", "From 3.49 eV to 4.13 eV, ε₁ is negative for one polarisation and positive for another, and that is the widest of several such stretches. But to count as hyperbolic it has to be larger in size than ε₂ in both, and no such range is 0.05 eV wide. Within that stretch it comes nearest at 3.91 eV, where ε is 1.3 + 7.8i across c and −1.6 + 9.7i along c."]}, "run_times": {"this_property": ["r²SCAN single point with independent-particle optics (13 atoms, 375 k-points, 185 bands, k·p interpolation between the k-points): 4.7 min on 4 vCPUs (Intel Xeon)."]}}